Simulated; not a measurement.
{"formula": "V5Cr", "space_group": "Cmmm", "property": "phonon-limited electrical resistivity", "method": {"name": "An attempt at harmonic phonons and their coupling to the electrons by linear response in r²SCAN, without spin–orbit coupling", "program": "dft", "known_error": "In our tests, several metals that have been made had an imaginary phonon in PBEsol, and of the 48 that didn't, three had one in r²SCAN."}, "notes": ["The run wasn't on the structure given, but on the one to which it relaxes again in r²SCAN without moments.", "The remaining notes are on the crystal's structure and ground state.", "r²SCAN puts the magnetic metals Cr, Fe and Co too low in energy beside many of their compounds, so one that has been made can seem unstable, most of all where that element is among its competing phases.", "r²SCAN can give a metal moments that are too large, or that the real one lacks, and can choose the wrong order."], "values": {"resistivity_300K_microohm_cm": null}, "structure": {"cell": {"a": 4.146, "b": 12.751, "c": 2.958}, "sites": [["V", "2a", 0, 0, 0], ["V", "4i", 0, 0.3379, 0], ["V", "4j", 0, 0.1696, 0.5], ["Cr", "2c", 0.5, 0, 0.5]], "relaxed_in": "r²SCAN", "starting_structure": "a calculated one from the Alexandria database"}, "ground_state": {"method": "r²SCAN", "program": "dft", "energy_above_hull_meV_per_atom": 16, "magnetic_order": "ferrimagnetic"}, "notes_on_the_results": {"notes": ["No value is given. The ground state has moments, which a run in PBEsol didn't keep, and this calculation is of the crystal without them.", "In r²SCAN it has an imaginary harmonic phonon, of 2.5i meV at q = (0, 0, 0.25) in the reciprocal axes of the cell that is given, but the energy's curvature along that mode is only −0.077 eV/Å². That is small enough to be an error of the meshes or the functional. In that phonon, V has 89% of the atoms' mean square displacement and Cr 11%. That displacement is 100% along a. Of the mean square motion between V and its nearest neighbours (V and Cr), 32% is along the bonds and the rest across them. There were 3 runs, in which the phonons' mesh, the k-points and the Fermi surface's mesh stood for supercells of the following widths. At 12, 36 and 97 Å, some phonons came out imaginary between the calculated wavevectors. At 14, 29 and 115 Å, a calculated phonon was imaginary, at 2.6i meV. At 14, 43 and 115 Å, a calculated phonon was imaginary, at 2.5i meV."]}, "run_times": {"this_property": ["r²SCAN single point, 2 runs (6 atoms): 6 s (120 k-points) and 33 s (1,056 k-points) on 4 vCPUs (Intel Xeon).", "r²SCAN relaxation (6 atoms, 486 k-points, 9 steps): 57 s on 4 vCPUs (Intel Xeon).", "r²SCAN DFPT electron–phonon coupling with its ground state, Boltzmann resistivity and Eliashberg equations, completed despite an imaginary phonon (6 atoms, 486 k-points, 18-point q-mesh, 9,216-point fine k- and q-mesh): 50 min on 60 vCPUs (Intel Xeon).", "r²SCAN DFPT electron–phonon coupling with its ground state, Boltzmann resistivity and Eliashberg equations, stopped early after an imaginary phonon, 2 runs (6 atoms, 32-point q-mesh): 1.8 min (256 k-points) and 4.1 min (864 k-points) on 60 vCPUs (Intel Xeon).", "Together these used 56 vCPU-hours."]}}